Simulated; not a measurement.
{"material": "Pm-3m YAg(100) on Fm-3m TaN(100)", "family": "joints between two conductors", "design": {"substrate": "TaN Fm-3m", "film": "YAg", "fit": 1}, "method": "One abrupt interface between two stoichiometric slabs in vacuum, at 0 K, with the film strained to the substrate. Indices are on the axes of each space group's standard setting. Each crystal was relaxed beforehand in r²SCAN+rVV10 in VASP. The learned potential PET-MAD ranked its faces and endings, and with D3 chose the arrangement, and but for magnetic metals and some other magnets set the film's thinning and inner displacements and each slab's far face, which DFT holds as they are. r²SCAN+rVV10 in our DFT code (PAW, 480 eV, dipole correction) relaxed up to 6 Å on each side of the interface, and the same atoms of each slab alone, for up to three pairs of endings. The values are those of the pair with the highest work of separation less the cost of its two cuts, which is the potential's less what the bare slabs gain in DFT.", "check_against_measurements": {"summary": "The works were compared with published values for 30 pairs. The 6 pairs of solid elements, whose values rest on estimated surface energies, were 0.27 J/m² off (root mean square), but the 24 of a metal on a carbide, nitride or boride, mostly measured as liquid drops and then raised by 28% (the median by which the solid metals' calculated surface energies exceed their liquids' measured surface tensions), were 1.3 J/m² too high on average, and their differences hardly beat predicting none (1.15 against 1.26 J/m²). The work functions of 41 faces, nearly all of elements, were 0.31 eV off, and 0.11 eV too low on average. Works between other compounds, and the distance, are unchecked. About a fifth of the library was added after this comparison: most of its magnets, ordered alloys and semimetals, every crystal of over 24 atoms, and those with Pr, Nd or a noble gas.", "properties": {"work of separation": {"bar": "missed, with an error in a change of 1.18 J/m², against a bar of 0.45 and 1.44 for predicting no change", "least_change_taken_as_resolved": "1.45 J/m²"}, "contact potential": {"bar": "missed, with an error in a change of 0.41 eV, against a bar of 0.30 and 0.82 for predicting no change", "least_change_taken_as_resolved": "0.45 eV"}}}, "warnings": ["Nothing tests how far the two crystals would react in time, or whether this interface could be grown. Other faces, endings or oxygen contents can give very different values."], "substrate": {"formula": "TaN", "space_group": "Fm-3m", "lattice_lengths_A": [4.389, 4.389, 4.389], "face": "(100)", "cells_in_the_ending": 1, "outer_planes_before_relaxing": "TaN, TaN at 2.2 Å", "on_the_relaxed_bare_face": "each element's outermost atom lies at a depth of 0.0 Å for N and 0.4 Å for Ta", "bare_work_function_eV": 3.16}, "film": {"formula": "YAg", "space_group": "Pm-3m", "lattice_lengths_A": [3.61, 3.61, 3.61], "face": "(100)", "cells_in_the_ending": 1, "outer_planes_before_relaxing": "Y, Ag at 1.8 Å", "on_the_relaxed_bare_face": "each element's outermost atom lies at a depth of 0.0 Å for Y and 1.8 Å for Ag", "note": "The lattice lengths are the unstrained crystal's, and the bare levels the strained film's.", "bare_work_function_eV": 3.57}, "fit": "4 cells of YAg(100) on 5 of TaN(100), with [001] along [01-3], in 48.1 Å² and 92 atoms; the film is strained by −3.9% and −3.9% in the plane and +4.7% along its normal", "values": {"work_of_separation_J_per_m2": 2.88, "shortest_distance_across_A": 2.35, "contact_potential_eV": 0.41}, "standard_errors": {}, "definitions": {"work_of_separation_J_per_m2": "The energy to part the interface into two relaxed slabs, with the film still strained.", "shortest_distance_across_A": "The shortest distance between an atom of the substrate and one of the film.", "contact_potential_eV": "The film's work function less the substrate's, on the bare faces that join."}, "search": ["the learned potential PET-MAD, with D3's dispersion, relaxed 32 placings of 2 pairs of endings, and has a work of separation of 2.71 J/m² for this one", "TaN ends, before relaxing and in one cell of its face, in TaN, TaN at 2.2 Å", "YAg ends, before relaxing and in one cell of its face, in Y, Ag at 1.8 Å"], "other_endings": ["in the same DFT with YAg ending in Ag, Y at 1.8 Å, which ranks 1.18 J/m² behind: contact potential +0.85 eV and work of separation 1.70 J/m², with a bare work function of 4.01 eV for YAg and Y–N nearest across (its joined cell's furthest atom, of Y, moved 0.95 Å)"], "bonding": "shortest distance across 2.35 Å (Y–N, the film's atom first); contacts within 1.17 times their covalent radii and 0.7 Å of both atoms' shortest: Y–N 8.3 per nm² at 2.35–2.36 Å", "structure": {"cell_A": [[3.103, 6.206, 0.0], [-6.206, 3.103, 0.0], [0.0, 0.0, 40.32]], "symbols": "Ta N Ta N Ta N Ta N Ta N Ta N Ta N Ta N Ta N Ta N Ta N Ta N Ta N Ta N Ta N Ta N Ta N Ta N Ta N Ta N Ta N Ta N Ta N Ta N Ta N Ta N Ta N Ta N Ta N Ta N Ag Y Ag Y Ag Y Ag Y Ag Y Ag Y Ag Y Ag Y Ag Y Ag Y Ag Y Ag Y Ag Y Ag Y Ag Y Ag Y", "substrate_atoms": 60, "positions_from_the_learned_potential_A": [[-1.83, 4.55, 6.94], [-3.38, 3.0, 6.58], [-3.34, 3.02, 8.87], [-1.79, 4.58, 9.12], [-1.84, 4.57, 11.33], [-3.4, 3.01, 11.12], [-3.29, 3.08, 13.32], [-1.71, 4.61, 13.63], [-1.73, 4.61, 15.85], [-3.3, 3.07, 15.55], [-3.34, 3.07, 17.83], [-1.72, 4.63, 18.03], [-1.83, 7.65, 6.94], [-3.38, 6.11, 6.58], [-3.34, 6.13, 8.87], [-1.79, 7.68, 9.12], [-1.84, 7.67, 11.33], [-3.4, 6.11, 11.12], [-3.3, 6.1, 13.32], [-1.75, 7.7, 13.6], [-1.76, 7.69, 15.82], [-3.31, 6.12, 15.55], [-3.27, 6.12, 17.83], [-1.76, 7.7, 18.09], [-4.93, 4.55, 6.94], [2.83, 6.11, 6.58], [2.87, 6.13, 8.87], [-4.89, 4.58, 9.12], [-4.95, 4.57, 11.33], [2.8, 6.11, 11.12], [2.87, 6.16, 13.32], [-4.88, 4.58, 13.63], [-4.89, 4.57, 15.85], [2.88, 6.15, 15.54], [2.86, 6.12, 17.82], [-4.89, 4.56, 18.03], [1.27, 4.55, 6.94], [-0.28, 3.0, 6.58], [-0.24, 3.02, 8.87], [1.31, 4.58, 9.12], [1.26, 4.57, 11.33], [-0.3, 3.01, 11.12], [-0.19, 3.04, 13.32], [1.38, 4.56, 13.63], [1.37, 4.57, 15.84], [-0.2, 3.04, 15.59], [-0.22, 3.04, 17.93], [1.38, 4.56, 18.03], [-1.83, 1.45, 6.94], [-0.28, 6.11, 6.58], [-0.24, 6.13, 8.87], [-1.79, 1.48, 9.12], [-1.84, 1.46, 11.33], [-0.3, 6.11, 11.12], [-0.15, 6.14, 13.32], [-1.76, 1.53, 13.63], [-1.77, 1.52, 15.85], [-0.18, 6.15, 15.55], [-0.17, 6.18, 17.83], [-1.79, 1.53, 18.04], [-1.77, 7.7, 33.74], [-4.1, 6.92, 31.91], [-1.77, 7.7, 30.01], [-4.1, 6.92, 28.15], [-1.77, 7.7, 26.26], [-4.1, 6.92, 24.38], [-1.77, 7.7, 22.39], [1.78, 4.46, 20.4], [-3.32, 4.6, 33.74], [-5.65, 3.82, 31.91], [-3.32, 4.6, 30.01], [-5.65, 3.82, 28.15], [-3.33, 4.6, 26.26], [-5.65, 3.82, 24.37], [-3.32, 4.6, 22.75], [-5.0, 4.16, 20.4], [1.33, 6.15, 33.74], [-1.0, 5.37, 31.91], [1.33, 6.15, 30.01], [-1.0, 5.37, 28.15], [1.33, 6.15, 26.26], [-1.0, 5.38, 24.38], [1.32, 6.14, 22.75], [-1.63, 5.04, 20.41], [-0.22, 3.05, 33.74], [-2.55, 2.27, 31.91], [-0.22, 3.05, 30.01], [-2.55, 2.27, 28.15], [-0.22, 3.05, 26.26], [-2.55, 2.27, 24.37], [-0.21, 3.05, 22.44], [-2.21, 1.63, 20.41]], "relaxed_positions_A": [[-1.83, 4.55, 6.94], [-3.38, 3.0, 6.58], [-3.34, 3.02, 8.87], [-1.79, 4.58, 9.12], [-1.84, 4.57, 11.33], [-3.4, 3.01, 11.12], [-3.08, 3.18, 13.32], [-1.55, 4.72, 13.68], [-1.64, 4.67, 15.89], [-3.17, 3.09, 15.59], [-3.1, 3.22, 17.88], [-1.54, 4.73, 18.2], [-1.83, 7.65, 6.94], [-3.38, 6.11, 6.58], [-3.34, 6.13, 8.87], [-1.79, 7.68, 9.12], [-1.84, 7.67, 11.33], [-3.4, 6.11, 11.12], [-3.08, 6.28, 13.32], [-1.54, 7.83, 13.58], [-1.64, 7.76, 15.79], [-3.17, 6.26, 15.58], [-3.21, 6.12, 17.88], [-1.6, 7.78, 17.88], [-4.93, 4.55, 6.94], [2.83, 6.11, 6.58], [2.87, 6.13, 8.87], [-4.89, 4.58, 9.12], [-4.95, 4.57, 11.33], [2.8, 6.11, 11.12], [3.13, 6.29, 13.32], [-4.65, 4.72, 13.68], [-4.7, 4.68, 15.9], [3.08, 6.23, 15.58], [2.95, 6.28, 17.88], [-4.76, 4.61, 18.2], [1.27, 4.55, 6.94], [-0.28, 3.0, 6.58], [-0.24, 3.02, 8.87], [1.31, 4.58, 9.12], [1.26, 4.57, 11.33], [-0.3, 3.01, 11.12], [0.03, 3.17, 13.33], [1.56, 4.72, 13.68], [1.46, 4.7, 15.89], [-0.06, 3.13, 15.61], [-0.05, 3.11, 17.92], [1.56, 4.62, 18.19], [-1.83, 1.45, 6.94], [-0.28, 6.11, 6.58], [-0.24, 6.13, 8.87], [-1.79, 1.48, 9.12], [-1.84, 1.46, 11.33], [-0.3, 6.11, 11.12], [0.03, 6.26, 13.32], [-1.55, 1.62, 13.67], [-1.61, 1.54, 15.89], [-0.1, 6.24, 15.58], [0.05, 6.17, 17.88], [-1.66, 1.63, 18.19], [-1.64, 7.75, 33.78], [-3.97, 6.97, 31.95], [-1.64, 7.75, 30.05], [-3.97, 6.97, 28.19], [-1.64, 7.75, 26.3], [-3.97, 6.97, 24.44], [-1.6, 7.74, 22.48], [2.02, 4.5, 20.5], [-3.2, 4.64, 33.78], [-5.52, 3.86, 31.95], [-3.2, 4.65, 30.05], [-5.52, 3.87, 28.19], [-3.2, 4.64, 26.3], [-5.53, 3.87, 24.41], [-3.18, 4.66, 22.83], [-4.86, 4.14, 20.5], [1.46, 6.2, 33.78], [-0.87, 5.42, 31.95], [1.46, 6.2, 30.05], [-0.87, 5.42, 28.19], [1.46, 6.19, 26.3], [-0.87, 5.41, 24.46], [1.41, 6.17, 22.83], [-1.44, 5.17, 20.51], [-0.09, 3.09, 33.78], [-2.42, 2.31, 31.95], [-0.09, 3.09, 30.05], [-2.42, 2.31, 28.19], [-0.09, 3.09, 26.3], [-2.41, 2.32, 24.43], [-0.05, 3.12, 22.42], [-2.11, 1.72, 20.51]], "largest_force_eV_per_A": 0.071}, "run_times": ["structure search with the learned potential PET-MAD and D3 (92 atoms): 213 s on 16 vCPUs (AMD EPYC).", "r²SCAN+rVV10 relaxation of a slab in our DFT code, 6 runs (32 to 92 atoms): 19 to 323 s each on 16 vCPUs (AMD EPYC).", "r²SCAN+rVV10 single point of a slab in our DFT code, 5 runs (32 to 92 atoms): 43 to 214 s each on 16 vCPUs (AMD EPYC)."]}